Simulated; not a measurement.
{"formula": "Ta4C3", "space_group": "C2/m", "property": "plasma frequency and Fermi velocity", "method": {"name": "r²SCAN", "program": "The DFT code and BoltzTraP2 26.3.1", "known_error": "In our tests on 28 metals, its plasma frequencies missed the measured ones by 13% in the median and were mostly too high, most of all in the magnets Fe and FeSn, at 1.7 and 2.6 times the measured."}, "notes": ["BoltzTraP2 interpolated the bands from 614 irreducible k-points. The sums over the Fermi surface are at 300 K, without spin–orbit coupling. The plasma frequency is Drude's, unscreened. All electrons are taken to have one mean free path λ, which isn't calculated. Correlations that make electrons heavier are left out."], "caution": "The crystal's structure or ground state is in some doubt; see the notes after the results.", "structure": {"cell": {"a": 11.506, "b": 3.114, "c": 5.446, "beta": 117.92}, "sites": [["Ta", "4i", 0.1245, 0, 0.4556], ["Ta", "4i", 0.3737, 0, 0.0352], ["C", "2a", 0, 0, 0], ["C", "4i", 0.2617, 0, 0.2646]], "relaxed_in": "r²SCAN", "starting_structure": "a calculated one from the Alexandria database"}, "values": {"plasma_frequency_eV": 4.48, "rms_fermi_velocity_1e5_m_per_s": 5.35, "resistivity_times_mean_free_path_1e-16_ohm_m2": 14.1, "lowest_plasma_frequency_eV": 3.69, "highest_plasma_frequency_eV": 5.23, "resistivity_times_mean_free_path_along_best_axis_1e-16_ohm_m2": 10.3, "resistivity_times_mean_free_path_along_worst_axis_1e-16_ohm_m2": 21.3}, "ground_state": {"method": "r²SCAN", "program": "dft", "energy_above_hull_meV_per_atom": 94, "magnetic_order": "none"}, "notes_on_the_results": {"notes": ["The plasma frequency is 5.23 eV along b, 4.39 at 13° from the normal to the bc plane and 3.69 at 13° from c, with a root mean square of 4.48. On their own k-mesh, these sums have 0.33 states per eV and atom at the Fermi level.", "The resistivity times λ is 10.3 × 10⁻¹⁶ Ω m² along b, 14.6 at 12° from the normal to the bc plane and 21.3 at 12° from c, with a harmonic mean of 14.1.", "The remaining notes are on the crystal's structure and ground state.", "The crystal lies 94 meV per atom above another structure of this formula, one from our own calculations in space group R-3m."]}, "run_times": {"this_property": ["r²SCAN single point with band energies, 3 runs (7 atoms, 512 k-points): from 8 s (bands at 614 k-points) to 9 s (bands at 320 k-points) on 16 vCPUs (AMD EPYC), summing to 26 s.", "BoltzTraP2, band interpolation and Boltzmann transport, 2 runs (7 atoms, 5 bands): 6 s (263 irreducible k-points) and 6 s (614 irreducible k-points) on 4 vCPUs (AMD EPYC).", "Together these used 7.7 vCPU-minutes."]}}